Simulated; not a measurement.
{"material": "amorphous Co₆₂P₂₅B₁₃", "nominal_atomic_percent": {"B": 13.0, "Co": 62.0, "P": 25.0}, "how_its_cells_were_made": "The learned potential PET-OMat-S 1.0 cooled 4 melts of about 100 atoms (starting temperature 2300 to 2500 K) at 64 to 69 K/ps, with its pressure corrected to DFT's, to 45% of their starting temperature, and then to 300 K in a few ps. VASP, in r²SCAN at one k-point, with collinear spin from a ferromagnetic start, then relaxed each glass's atoms and volume at 0 K. So fast a quench leaves more disorder than a real glass has, and the composition may really crystallise or unmix.", "cell": "Number 1 of 4. One cell's values scatter about the glass's.", "atoms_in_the_cell": {"B": 13, "Co": 62, "P": 25}, "structure": {"method": "A learned potential's quench, relaxed in r²SCAN by VASP.", "cubic_cell_side_angstrom": 10.1, "positions_angstrom": {"B": [[0.16, 7.18, 6.4], [0.9, 6.12, 5.13], [8.28, 5.51, 3.51], [3.67, 5.74, 8.19], [5.22, 6.2, 7.19], [4.6, 4.69, 4.37], [7.51, 6.22, 5.06], [0.84, 8.4, 3.54], [5.33, 3.15, 5.0], [2.23, 1.37, 0.09], [7.22, 2.52, 3.76], [8.4, 3.71, 4.45], [6.36, 0.91, 10.05]], "Co": [[7.29, 1.54, 1.87], [0.65, 5.95, 0.25], [1.19, 3.36, 0.33], [2.85, 9.57, 0.31], [5.49, 4.83, 8.77], [4.64, 2.27, 6.73], [0.47, 0.27, 9.65], [1.71, 7.91, 5.38], [7.3, 9.32, 2.6], [9.21, 1.92, 3.5], [3.57, 0.98, 3.46], [6.66, 3.08, 0.22], [4.23, 8.68, 2.66], [9.98, 9.2, 6.2], [9.69, 3.12, 5.82], [9.5, 1.35, 7.54], [5.93, 8.42, 6.06], [3.21, 3.79, 8.67], [0.89, 8.19, 8.05], [6.58, 4.55, 4.1], [1.46, 1.31, 1.85], [9.55, 8.27, 1.85], [4.72, 0.25, 8.72], [2.93, 5.85, 4.63], [4.42, 1.42, 0.83], [4.93, 7.52, 8.77], [6.89, 6.9, 3.17], [5.37, 6.36, 5.12], [6.89, 1.52, 8.2], [6.8, 9.01, 8.33], [8.86, 2.32, 9.66], [9.37, 7.15, 4.35], [6.86, 5.15, 6.66], [0.12, 3.9, 8.13], [9.3, 9.59, 3.89], [8.18, 7.54, 6.67], [7.14, 2.71, 5.8], [8.22, 3.81, 2.38], [1.7, 5.72, 7.05], [8.07, 9.98, 0.12], [1.49, 0.05, 4.55], [2.15, 4.76, 2.34], [4.12, 4.65, 6.45], [5.67, 9.14, 0.61], [2.1, 2.93, 6.79], [3.28, 3.28, 4.47], [3.6, 7.21, 6.77], [8.05, 4.96, 8.93], [2.64, 7.09, 9.38], [4.37, 4.02, 0.88], [9.3, 5.44, 6.19], [5.96, 1.01, 4.55], [8.84, 7.59, 9.35], [1.99, 7.57, 1.86], [1.69, 0.38, 7.16], [6.01, 6.37, 0.62], [8.49, 6.02, 1.44], [0.01, 4.7, 3.85], [4.54, 6.1, 2.74], [7.82, 0.06, 6.12], [3.79, 9.66, 6.1], [5.32, 2.78, 2.94]], "P": [[1.49, 4.25, 5.31], [7.52, 8.51, 4.6], [6.89, 6.71, 8.38], [6.22, 4.65, 1.88], [5.76, 0.36, 6.73], [0.41, 3.19, 2.35], [4.15, 7.48, 0.84], [9.84, 1.07, 5.35], [5.46, 0.36, 2.49], [0.34, 6.31, 2.46], [7.48, 7.92, 1.01], [3.16, 2.79, 2.29], [3.94, 7.95, 4.66], [9.32, 0.47, 1.82], [3.07, 8.93, 8.08], [2.9, 1.39, 5.53], [2.62, 5.11, 0.16], [8.99, 9.47, 8.19], [9.96, 6.09, 8.24], [0.9, 8.26, 0.13], [9.26, 4.24, 0.48], [2.28, 9.54, 2.63], [1.28, 2.1, 8.61], [4.92, 2.56, 9.07], [8.16, 3.29, 7.58]]}}, "density": {"method": "The volume that VASP's r²SCAN gave after the learned potential's quench.", "known_error": "Against 31 measured amorphous metals it was 3% high on average, and its root-mean-square error in a change was 9%.", "g_per_cm3": 7.36}}